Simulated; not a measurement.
{"series": "Ru(acac)3* + O* → Ru(CH3C(O)CHC(CH2)O)(acac)2* + OH* (acac is acetylacetonate, C5H7O2) on Ru(10-15)", "what_changes": "the layer that covers the face", "about": "These values are gathered from the members' own records, and the series may have further members that aren't given here. A pair of members is compared in the methods that have both. The methods disagree on it if two put it in opposite orders, each by more than any stated margin, and it's otherwise too close to tell if one is within that margin. Signs are counted likewise. A percentage is null where the mean size is within the margin. Agreement between methods doesn't show that they're right.", "quantities": [{"quantity": "the top above the reactants, in eV", "methods_and_checks": ["Plane-wave PAW DFT. rev-vdW-DF2 made the structures and vibrations, from starts that learned potentials proposed, and r²SCAN+rVV10, optB88-vdW and RPBE are single points on those structures. optB88-vdW is close kin to rev-vdW-DF2, so their agreement shows little. RPBE has no dispersion, so it binds large fragments too weakly, to the slab and to each other. A star marks what is adsorbed. Energies are electronic, with no zero-point energy unless they say so. PET-MAD ran with D3 dispersion. A covered cell keeps its whole layer, and no barrier to getting through that is counted. Against 15 barriers of small molecules on Ru, Rh, Ir and NiAl, derived from measurements (three are those of functionals that match molecular beams, one of them RPBE), the mean absolute error was 0.41 eV (46% of the mean size) in rev-vdW-DF2, 0.50 (55%) in r²SCAN+rVV10, 0.35 (39%) in optB88-vdW and 0.16 (18%) in RPBE. On average rev-vdW-DF2 put the 7 from the gas 0.56 eV (77%) too low, the 5 splittings on the surface 0.29 eV (31%) too low and the 3 recombinations 0.28 eV (22%) too high. In rev-vdW-DF2, 29 differences between them of over 0.2 eV (0.87 on average) were 58% off, and 86% had the right sign. So rev-vdW-DF2 missed our pass mark (0.2 eV and 25%, with differences under 50% off and 85% right in sign). RPBE met it. Trends between faces are barely tested. No measured case had a halogen, a precursor or a large ligand, or was on Mo or a silicide. That check is of clean faces. Among spectators only two values were checked, water's binding among O on Ru and CO's barrier to burning among O on Rh (with 0.44 of a layer, against the measured 0.5), and the mean absolute error was 0.18 eV (20% of the mean size) in rev-vdW-DF2, 0.33 (37%) in r²SCAN+rVV10, 0.18 (21%) in optB88-vdW and 0.27 (30%) in RPBE. These are too few for a pass."], "members": [{"member": "none", "rev-vdW-DF2": 1.2, "r²SCAN+rVV10": 1.06, "optB88-vdW": 1.44, "RPBE": 1.95}, {"member": "O*, 10 in the cell, or 5.9 a nm²", "note": "Its own record lists doubts. ", "rev-vdW-DF2": 1.06, "r²SCAN+rVV10": 1.09, "optB88-vdW": 1.19, "RPBE": 1.17}], "agreement": {"margin": 0.05, "all methods but RPBE": {"on_each_member's_sign": {"agree": 2, "disagree": 0}, "on_each_pair's_order": {"agree": 0, "disagree": 0, "too_close_to_tell": 1}}, "all methods": {"on_each_member's_sign": {"agree": 2, "disagree": 0}, "on_each_pair's_order": {"agree": 0, "disagree": 0, "too_close_to_tell": 1}}, "r²SCAN+rVV10 against rev-vdW-DF2": {"on_each_member's_sign": {"agree": 2, "disagree": 0}, "on_each_pair's_order": {"agree": 0, "disagree": 0, "too_close_to_tell": 1}, "mean_difference": -0.055, "mean_absolute_difference_as_percent_of_the_mean_size": 7.5, "mean_absolute_difference_in_changes_between_members_as_percent_of_their_mean_size": 121.4}, "optB88-vdW against rev-vdW-DF2": {"on_each_member's_sign": {"agree": 2, "disagree": 0}, "on_each_pair's_order": {"agree": 1, "disagree": 0}, "mean_difference": 0.185, "mean_absolute_difference_as_percent_of_the_mean_size": 16.4, "mean_absolute_difference_in_changes_between_members_as_percent_of_their_mean_size": 78.6}, "RPBE against rev-vdW-DF2": {"on_each_member's_sign": {"agree": 2, "disagree": 0}, "on_each_pair's_order": {"agree": 1, "disagree": 0}, "mean_difference": 0.43, "mean_absolute_difference_as_percent_of_the_mean_size": 38.1, "mean_absolute_difference_in_changes_between_members_as_percent_of_their_mean_size": 457.1}}}]}